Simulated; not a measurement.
{"formula": "CsK2Te6", "space_group": "C2/m", "property": "relaxed structure and formation energy", "method": {"name": "r²SCAN+rVV10", "program": "dft"}, "notes": ["A learned potential took the relaxation's first steps, and DFT finished it. No distortion of lower symmetry was looked for, except any that an order of spins or orbitals brings, so the crystal may be unstable against one.", "The values with spin–orbit coupling rest on a further run, with no atom moved. All the others leave it out.", "The hull is built from a list of measured and predicted phases of these elements, in the same method. Most of those were relaxed by a learned potential and then loosely by DFT, which in a few left the potential's cell as it was.", "The states at the Fermi level are averaged over about 0.1 eV.", "A label such as Te1 counts that element's sites, in the structure's order.", "The formation energy is relative to bcc Cs, bcc K and trigonal Te.", "Our list of phases has no other structure of this formula, so none was compared."], "structure": {"cell": {"a": 13.937, "b": 11.529, "c": 4.679, "beta": 107.22}, "sites": [["Cs", "2a", 0, 0, 0], ["K", "4i", 0.3306, 0, 0.2782], ["Te", "4h", 0, 0.2642, 0.5], ["Te", "8j", 0.1719, 0.2622, 0.2197]], "relaxed_in": "r²SCAN+rVV10", "before_relaxation": {"source": "a calculated one from the Alexandria database", "space_group": "C2/m", "cell": {"a": 14.248, "b": 11.851, "c": 4.609, "beta": 108.37}, "sites": [["Cs", "2a", 0, 0, 0], ["K", "4i", 0.3318, 0, 0.2925], ["Te", "4h", 0, 0.2641, 0.5], ["Te", "8j", 0.1687, 0.26, 0.2029]]}}, "values": {"formation_energy_eV_per_atom": -0.68, "energy_above_hull_meV_per_atom": 65, "cohesive_energy_eV_per_atom": 2.64, "band_gap_eV": 0.0, "states_at_fermi_level_per_eV_per_atom": 0.28, "unenhanced_sommerfeld_coefficient_mJ_per_K2_per_mol_of_atoms": 0.67, "density_g_per_cm3": 4.52, "volume_Å3_per_atom": 39.89, "magnetic_order": "none", "formation_energy_with_spin_orbit_eV_per_atom": -0.679, "band_gap_with_spin_orbit_eV": 0.0, "states_at_fermi_level_with_spin_orbit_per_eV_per_atom": 0.27, "dimensions_of_bonding": 3, "is_polar": false, "nearest_neighbours_Å": {"Te–Te": 2.88, "K–Te": 3.55, "Cs–Te": 3.8}, "neighbours": {"Cs": "8 Te (4 at 3.80 and 4 at 3.84 Å)", "K": "8 Te at 3.55 to 3.71 Å", "Te1": "4 Te (2 at 3.05 and 2 at 3.51 Å, the nearest two 179° apart), 2 K at 3.55 Å and 2 Cs at 3.84 Å", "Te2": "4 Te (2 at 2.88 to 3.05 and 2 at 3.42 to 3.51 Å, the nearest two 95° apart), 3 K (1 at 3.59, 1 at 3.62 and 1 at 3.71 Å) and 1 Cs at 3.80 Å"}, "lowest_mixture_of_other_formulas": [{"formula": "K2Te3", "space_group": "Pnma", "share_of_atoms": 0.417, "formation_energy_eV_per_atom": -0.858, "structure_is_from": "the Materials Project"}, {"formula": "Cs2Te5", "space_group": "Cmcm", "share_of_atoms": 0.389, "formation_energy_eV_per_atom": -0.686, "structure_is_from": "the Materials Project"}, {"formula": "K2Te5", "space_group": "C2/m", "share_of_atoms": 0.194, "formation_energy_eV_per_atom": -0.619, "structure_is_by_analogy": true}], "energy_above_that_mixture_meV_per_atom": 65}, "notes_on_the_results": {"notes": ["The relaxed crystal is itself among the listed phases, one from Alexandria.", "No moments survive from a start with parallel spins."], "on_the_method": {"known_error": "On compounds with a large volume per atom in our tests, it missed measured formation enthalpies by 0.06 eV per atom and volumes by 1.7% on average. Its competing phases and elements may have used any of our builds. Put on one zero, their energies agreed within 0.13 meV per atom in nine of ten, but about one magnetic run in fifty ended in another state."}}, "run_times": {"relaxation_and_ground_state": ["The learned potential PET-MAD, first guess at the structure, which DFT may not use (9 atoms): 11 s on 4 vCPUs (AMD EPYC).", "r²SCAN+rVV10 single point, 2 runs (9 atoms): 7 s (96 k-points, light settings) and 11 s (24 k-points, spin-polarised) on 4 vCPUs (AMD EPYC).", "r²SCAN+rVV10 single point (9 atoms, 96 k-points, spin-polarised, light settings): 16 s on 16 vCPUs (Intel Xeon).", "r²SCAN+rVV10 relaxation, 2 runs (9 atoms): 22 s (96 k-points, 9 steps) and 29 s (288 k-points, 7 steps) on 16 vCPUs (Intel Xeon).", "r²SCAN+rVV10 single point with band energies (9 atoms, 135 k-points, bands at 188 k-points): 24 s on 16 vCPUs (Intel Xeon).", "r²SCAN+rVV10 single point with density of states (9 atoms, 64 k-points, 512-point k-mesh for the density of states): 14 s on 16 vCPUs (Intel Xeon).", "r²SCAN+rVV10+SOC single point with density of states (9 atoms, 64 k-points, 512-point k-mesh for the density of states): 20 s on 16 vCPUs (AMD EPYC).", "Together these used 35 vCPU-minutes."]}}